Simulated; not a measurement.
{"formula": "MnNiRhAl", "space_group": "F-43m", "property": "orbital make-up of the electronic states", "method": {"name": "r²SCAN, with Löwdin's projections of the states", "program": "our DFT code", "known_error": "In our tests on 61 crystals, our DFT code and VASP agreed within 0.05 eV on a centre and 1 point on a share nine times in ten, but another choice of orbitals often changes a share by 10 to 60% of itself, and typically moves a centre by 0.1 eV, or by 0.3 for an early metal's d and 0.7 for a metal's p."}, "notes": ["Our DFT code projects the states on free atoms' orbitals, made orthogonal by Löwdin's method, and our own script averages over energy, so counts and shares are approximate.", "A shell's centre is the mean energy of the middle 80% of its filled states, over all its element's atoms, and its marks are the means around their 10% and 90% points. Its count includes its share of the bonds, so a formally empty shell has one too.", "Energies are from the Fermi level, and states are counted down to −12 eV, or −17 for Al 3p. A shell may have gaps between its marks, so its centre is a mean and needn't be a level. Weight in a distant band can pull a mark far out, and the centre too.", "Densities of states are of both spins, and are converged to about 5%, except beside narrow peaks and in dips. Those at the Fermi level are averaged over about 0.1 eV, so beside a steep edge they take in its tail.", "The rest of the states lies in shells that aren't named, such as most elements' outer s, or in no orbital, as between the atoms. Most metals' empty p shells aren't projected on, so their neighbours' counts and shares take in part of that weight.", "The remaining notes are on the crystal's structure and ground state.", "r²SCAN can give a metal moments that are too large, or that the real one lacks, and can choose the wrong order."], "values": {"filled_shells": {"Mn 3d": {"electrons_per_atom": 5.6, "centre_eV": -2.96, "lower_mark_eV": -5.0, "upper_mark_eV": -1.2}, "Ni 3d": {"electrons_per_atom": 8.8, "centre_eV": -2.64, "lower_mark_eV": -4.3, "upper_mark_eV": -1.6}, "Rh 4d": {"electrons_per_atom": 8.5, "centre_eV": -3.27, "lower_mark_eV": -5.3, "upper_mark_eV": -1.4}, "Al 3p": {"electrons_per_atom": 2.5, "centre_eV": -3.98, "lower_mark_eV": -6.6, "upper_mark_eV": -1.1}}, "states_at_the_fermi_level_per_eV_per_atom": 0.25, "mean_states_per_eV_per_atom_in_ranges_from_the_fermi_level": {"−1.5 to 0 eV": 0.5, "−0.3 to 0 eV": 0.22, "0 to 0.3 eV": 0.33, "0 to 1.5 eV": 0.49}, "shares_at_the_fermi_level_percent": {"Rh 4d": 28, "Ni 3d": 23, "Al 3p": 21, "Mn 3d": 12, "the rest": 16}, "states_at_the_fermi_level_per_eV_per_atom_of_its_element": {"Mn 3d": 0.12, "Ni 3d": 0.23, "Rh 4d": 0.28, "Al 3p": 0.21}}, "structure": {"cell": {"a": 5.912}, "sites": [["Mn", "4a", 0, 0, 0], ["Ni", "4c", 0.25, 0.25, 0.25], ["Rh", "4d", 0.75, 0.75, 0.75], ["Al", "4b", 0.5, 0.5, 0.5]], "relaxed_in": "r²SCAN", "starting_structure": "a calculated one from the Open Quantum Materials Database"}, "ground_state": {"method": "r²SCAN", "program": "our DFT code", "energy_above_hull_meV_per_atom": 51, "magnetic_order": "ferromagnetic"}, "notes_on_the_results": {"notes": ["Within 1.5 eV of the Fermi level the density of states, per eV and atom and averaged over about 0.1 eV, is highest (1.74) at the lower end of that range. Within 1.5 eV of the Fermi level it is lowest (0.22) at −0.15 eV."]}, "run_times": {"this_property": ["Our DFT code, r²SCAN single point with density of states (4 atoms, 10×10×10 k-mesh, 19×19×19 k-mesh for the density of states, spin-polarised): 74 s on 4 vCPUs (Intel Xeon)."]}}